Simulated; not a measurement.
{"formula": "Ca2Ni3Cu", "space_group": "R-3m", "property": "plasma frequency and Fermi velocity", "method": {"name": "r²SCAN", "program": "The DFT code and BoltzTraP2 26.3.1", "known_error": "In our tests on 28 metals, its plasma frequencies missed the measured ones by 13% in the median and were mostly too high, most of all in the magnets Fe and FeSn, at 1.7 and 2.6 times the measured."}, "notes": ["BoltzTraP2 interpolated the bands from 580 irreducible k-points. The sums over the Fermi surface are at 300 K, without spin–orbit coupling. The plasma frequency is Drude's, unscreened. All electrons are taken to have one mean free path λ, which isn't calculated. Correlations that make electrons heavier are left out."], "values": {"plasma_frequency_eV": 3.61, "rms_fermi_velocity_1e5_m_per_s": 3.28, "resistivity_times_mean_free_path_1e-16_ohm_m2": 13.3, "lowest_plasma_frequency_eV": 3.5, "highest_plasma_frequency_eV": 3.82, "resistivity_times_mean_free_path_along_best_axis_1e-16_ohm_m2": 12.4, "resistivity_times_mean_free_path_along_worst_axis_1e-16_ohm_m2": 13.8}, "structure": {"cell": {"a": 5.086, "c": 12.388}, "sites": [["Ca", "6c", 0, 0, 0.376], ["Ni", "9d", 0.5, 0, 0.5], ["Cu", "3a", 0, 0, 0]], "relaxed_in": "r²SCAN", "starting_structure": "a calculated one from the Alexandria database"}, "ground_state": {"method": "r²SCAN", "program": "dft", "energy_above_hull_meV_per_atom": 5, "magnetic_order": "none"}, "notes_on_the_results": {"notes": ["The plasma frequency is 3.50 eV in the ab plane and 3.82 along c, with a root mean square of 3.61. On their own k-mesh, these sums have 0.71 states per eV and atom at the Fermi level.", "The resistivity times λ is 13.8 × 10⁻¹⁶ Ω m² in the ab plane and 12.4 along c, with a harmonic mean of 13.3."]}, "run_times": {"this_property": ["r²SCAN single point with band energies, 4 runs (6 atoms, 8×8×8 k-mesh): from 13 s (bands at 85 k-points) to 31 s (bands at 320 k-points) on 4 vCPUs (AMD EPYC), summing to 85 s.", "r²SCAN single point with band energies (6 atoms, 8×8×8 k-mesh, bands at 580 k-points): 9 s on 16 vCPUs (AMD EPYC).", "BoltzTraP2, band interpolation and Boltzmann transport, 3 runs (6 atoms, 6 bands): from 5 s (85 irreducible k-points) to 8 s (231 irreducible k-points) on 4 vCPUs (AMD EPYC), summing to 20 s.", "Together these used 9.4 vCPU-minutes."]}}